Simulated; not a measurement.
{"formula": "Na3AuS2", "space_group": "R-3c", "property": "refractive index and optical absorption", "method": {"name": "r²SCAN by independent particles, moved to HSE06's gap, without excitons, local fields, phonons or spin–orbit coupling", "program": "dft", "known_error": "In our tests on 54 crystals with direct gaps over 1.2 eV, it missed the refractive index measured below the gap by 3% on average, while Abbe numbers were about a quarter too high, and absorption near the edge was often only half the measured."}, "notes": ["If p, d or f levels of Au form a band edge, spin–orbit coupling mixes them, which can brighten a weak or forbidden transition, though not one that parity forbids.", "The onsets share the error of HSE06's gap. In our tests on 150 semiconductors to which it gave 1 to 4 eV, HSE06 missed the measured gap by 0.3 eV on average, and was up to about 1 eV too narrow in ionic ones.", "Coordinates of k are in the reciprocal axes of the conventional cell.", "The remaining notes are on the crystal's structure and ground state.", "The gap in r²SCAN is typically 20 to 30% too narrow, by our tests."], "caution": "Some of these results are doubtful; see the notes after them.", "structure": {"cell": {"a": 7.591, "c": 16.68}, "sites": [["Na", "18e", 0.2837, 0, 0.25], ["Au", "6b", 0, 0, 0], ["S", "12c", 0, 0, 0.1384]], "relaxed_in": "r²SCAN", "starting_structure": "a measured one from the Crystallography Open Database"}, "values": {"refractive_index_at_long_wavelengths": 2.05, "electronic_permittivity": 4.22, "refractive_index_at_589_nm": 2.15, "refractive_index_at_589_nm_by_polarisation": {"across c": 2.0, "along c": 2.43}, "birefringence_at_long_wavelengths": 0.375, "birefringence_at_589_nm": 0.431, "abbe_number": 15, "onset_of_direct_absorption_at_1_per_μm_eV": 3.99, "onset_above_band_gap_eV": 0.54, "onset_of_direct_absorption_at_10_per_μm_eV": 4.31, "direct_absorption_at_589_nm_per_μm": 0, "efficiency_of_an_ideal_solar_cell_0.5_μm_thick_by_direct_absorption_percent": 0.0}, "ground_state": {"method": "r²SCAN", "program": "dft", "energy_above_hull_meV_per_atom": 0, "magnetic_order": "none"}, "notes_on_the_results": {"notes": ["Every transition is moved up by 0.61 eV, which makes the least direct gap 3.97 eV, as in HSE06. The band gap in HSE06 is 3.45 eV, and without phonons nothing is absorbed between the two.", "The transition across r²SCAN's least direct gap, at a point near k = (0.09, 0, 0.02), is weak: its Kane energy 2|p|²/m is 0.15 eV, as a mean over polarisations (0.14 across c and 0.18 along c). That is summed over the 2 transitions within about 0.03 eV of the lowest. The first transition at that point whose mean Kane energy is 1 eV or more lies 0.52 eV higher.", "The polarisations' onsets lie close together: their spread, from where one reaches 1 per μm to where all do, is 0.05 eV.", "Up to 11 eV, the mean ε₂, smoothed, has peaks of 7.4 at 4.8 eV, 8.0 at 5.7 eV, 6.1 at 7.7 eV and 2.3 at 10.4 eV.", "Spin–orbit coupling, which is left out, narrows the least direct gap by 0.10 eV, and may move the onsets by as much."]}, "run_times": {"this_property": ["HSE06 single point with band energies (12 atoms, 50 k-points, bands at 3 k-points): 18 s on 16 vCPUs (AMD EPYC).", "r²SCAN single point with independent-particle optics, 2 runs (12 atoms, 4×4×4 k-mesh): 7 s (1 k-point for the optics, 24 empty bands) and 2.3 min (52 empty bands) on 4 vCPUs (AMD EPYC).", "Together these used 14 vCPU-minutes."]}}